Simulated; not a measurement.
{"formula": "BaMgAu", "space_group": "P-62m", "property": "relaxed structure and formation energy", "method": {"name": "r²SCAN", "program": "dft", "known_error": "On alloys and other crystals with few anions or none in our tests, it missed measured formation enthalpies by 0.05 eV per atom and volumes by 1.5% on average. Its competing phases and elements may have used any of our builds. Put on one zero, their energies agreed within 0.13 meV per atom in nine of ten, but about one magnetic run in fifty ended in another state."}, "notes": ["A learned potential took the relaxation's first steps, and DFT finished it. No distortion of lower symmetry was looked for, except any that an order of spins or orbitals brings, so the crystal may be unstable against one.", "The values with spin–orbit coupling rest on a further run, with no atom moved. All the others leave it out.", "The hull is built from a list of measured and predicted phases of these elements, in the same method. Most of those were relaxed by a learned potential and then loosely by DFT, which in a few left the potential's cell as it was.", "In our tests the cohesive energies of 22 transition metals missed by 0.4 eV per atom on average, and a compound carries its elements' errors in proportion.", "The states at the Fermi level are averaged over about 0.1 eV.", "A label such as Au1 counts that element's sites, in the structure's order.", "The formation energy is relative to bcc Ba, hcp Mg and fcc Au."], "values": {"formation_energy_eV_per_atom": -0.563, "energy_above_hull_meV_per_atom": 21, "cohesive_energy_eV_per_atom": 2.95, "band_gap_eV": 0.0, "states_at_fermi_level_per_eV_per_atom": 0.78, "unenhanced_sommerfeld_coefficient_mJ_per_K2_per_mol_of_atoms": 1.85, "density_g_per_cm3": 6.71, "volume_Å3_per_atom": 29.6, "magnetic_order": "none", "formation_energy_with_spin_orbit_eV_per_atom": -0.567, "band_gap_with_spin_orbit_eV": 0.0, "states_at_fermi_level_with_spin_orbit_per_eV_per_atom": 0.73, "dimensions_of_bonding": 3, "is_polar": false, "nearest_neighbours_Å": {"Mg–Au": 2.87, "Ba–Au": 3.34}, "neighbours": {"Ba": "5 Au (4 at 3.34 and 1 at 3.48 Å) and 6 Mg (2 at 3.74 and 4 at 3.75 Å)", "Mg": "4 Au (2 at 2.87 and 2 at 3.35 Å), 2 Mg at 3.15 Å and 6 Ba (2 at 3.74 and 4 at 3.75 Å)", "Au1": "6 Mg at 2.87 Å and 3 Ba at 3.48 Å", "Au2": "6 Ba at 3.34 Å and 3 Mg at 3.35 Å"}, "lowest_mixture_of_other_formulas": [{"formula": "BaMg2Au", "space_group": "Cmcm", "share_of_atoms": 0.667, "formation_energy_eV_per_atom": -0.483, "structure_is_from": "OQMD"}, {"formula": "BaAu", "space_group": "Pnma", "share_of_atoms": 0.333, "formation_energy_eV_per_atom": -0.789, "structure_is_from": "the Materials Project"}], "energy_above_that_mixture_meV_per_atom": 21}, "structure": {"cell": {"a": 8.314, "c": 4.451}, "sites": [["Ba", "3f", 0.419, 0, 0], ["Mg", "3g", 0.7812, 0, 0.5], ["Au", "1a", 0, 0, 0], ["Au", "2d", "1/3", "2/3", 0.5]], "relaxed_in": "r²SCAN", "before_relaxation": {"source": "a calculated one from the Alexandria database", "space_group": "P-62m", "cell": {"a": 8.283, "c": 4.558}, "sites": [["Ba", "3f", 0.4169, 0, 0], ["Mg", "3g", 0.7773, 0, 0.5], ["Au", "1a", 0, 0, 0], ["Au", "2d", "1/3", "2/3", 0.5]]}}, "notes_on_the_results": {"notes": ["Another structure of this formula, one from OQMD in space group P4/nmm, lies 19 meV per atom below the crystal. That structure has a formation energy of −0.582 eV per atom and 30.4 Å³ per atom, and is listed with 6 atoms in its primitive cell. On its own mesh of k-points, that structure's gap is zero in r²SCAN.", "No lower state came from starting with parallel spins."]}, "run_times": {"relaxation_and_ground_state": ["The learned potential PET-MAD, first guess at the structure, which DFT may not use (9 atoms): 11 s on 4 vCPUs (AMD EPYC).", "r²SCAN single point, 5 runs (9 atoms): from 29 s (200 k-points, light settings) to 73 s (45 k-points, spin-polarised) on 4 vCPUs (Intel Xeon), summing to 3.9 min.", "r²SCAN relaxation (9 atoms, 225 k-points, 5 steps): 15 s on 16 vCPUs (Intel Xeon).", "r²SCAN single point with band energies (9 atoms, 225 k-points, bands at 98 k-points): 23 s on 16 vCPUs (Intel Xeon).", "r²SCAN single point with density of states (9 atoms, 112 k-points, 896-point k-mesh for the density of states): 39 s on 4 vCPUs (Intel Xeon).", "r²SCAN+SOC single point with density of states (9 atoms, 112 k-points, 896-point k-mesh for the density of states): 14 s on 16 vCPUs (AMD EPYC).", "Together these used 33 vCPU-minutes."]}}